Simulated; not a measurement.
{"formula": "Sc3AuAl3Ge2", "space_group": "P-62m", "property": "optical response and colour of a metal", "method": {"name": "r²SCAN", "program": "dft", "known_error": "In our tests on 21 metals, its reflectance near 633 nm missed the measured one by 4 percentage points in the median, but by 19 to 28 in copper, TiN and AuAl₂, and in an earlier test by 38 in VN."}, "notes": ["The spectrum is that of independent particles, without local fields or spin–orbit coupling. The free electrons' damping isn't calculated, but taken as 0.1 eV. The transitions between bands are smeared by 0.1 eV, and their lifetimes, which would smooth peaks and dips, are left out.", "A reflectance is a flat surface's at normal incidence, and the colour is that of its mirror reflection in daylight. They and ε are means over polarisations. The film is free-standing and has that mean ε, and the sunlight is AM1.5G. The sphere is far smaller than the wavelength, and a value for a range is a mean over photon energy. The dip is the lowest clear local minimum from 390 to 750 nm, and its place is only rough.", "The lowest plasmon is taken as the first energy at which ε₁ rises through zero with an ε₂ under 2, or under 5 if that zero is sharp. The strongest peak of energy loss can lie far higher. Over 8 eV ε₁ often grazes zero, so the plasmon can be many eV wide, and another zero could have counted. Its energy hasn't been tested against measurement."], "values": {"unscreened_plasma_energy_of_free_electrons_eV": 3.19, "least_unscreened_plasma_energy_over_polarisations_eV": 2.05, "polarisation_of_plasmon_and_onset": "across c", "lowest_plasmon_eV": 15.53, "interband_onset_eV": null, "reflectance_percent": {"450 nm": 53, "550 nm": 52, "633 nm": 49, "650 nm": 49}, "permittivity_at_633_nm": {"ε1": 7.5, "ε2": 20}, "dip_in_reflectance": {"wavelength_nm": 390, "reflectance_percent": 45}, "interband_ε2": {"0.5 eV": 48, "0.75 eV": 30, "1 eV": 29, "1.25 eV": 22, "1.5 eV": 24, "2 eV": 20, "3 eV": 14, "5 eV": 8.9}, "colour_CIELAB": {"L*": 77, "a*": -1, "b*": 0, "C*": 1}, "sunlight_absorbed_by_an_opaque_piece_percent": 46, "daylight_through_a_10_nm_film_percent": 21, "width_of_hyperbolic_range_eV": 0.0, "absorption_of_a_small_sphere_in_water_um2_per_um3": {"400 to 700 nm": 12, "700 to 1350 nm": 5.0}, "mean_interband_ε2_from_800_to_2500_nm": 28}, "structure": {"cell": {"a": 6.753, "c": 4.073}, "sites": [["Sc", "3f", 0.4165, 0, 0], ["Au", "1a", 0, 0, 0], ["Al", "3g", 0.7562, 0, 0.5], ["Ge", "2d", "1/3", "2/3", 0.5]], "relaxed_in": "r²SCAN", "starting_structure": "a calculated one from the Open Quantum Materials Database"}, "ground_state": {"method": "r²SCAN", "program": "dft", "energy_above_hull_meV_per_atom": 0, "magnetic_order": "none"}, "notes_on_the_results": {"notes": ["The free electrons' plasma energy is 3.19 eV (3.6 across c and 2.1 along c). The plasmon is given for light polarised across c, where the crystal conducts best. That polarisation's ε₁ first rises through zero at 0.76 eV, but with an ε₂ of 31 that is too damped to count as a plasmon. The lowest zero that is sharp, or has little loss, is the plasmon at 15.53 eV.", "Up to 8 eV, the mean ε₂ of the transitions between bands has a local peak of 18 at 3.7 eV. For light polarised across c, the ε₂ of the transitions between bands is already over 1 at 0.3 eV, the lowest energy that is looked at, so no onset is given. A clear window, in which it stays under 1 just above the plasmon, is looked for only where the plasmon lies under 5 eV.", "The absorption of a small sphere of it in water has no strong, clear peak between 0.5 and 5 eV, but rises to 60 μm² per μm³ by 5 eV. The sphere's plasmon needs ε₁ near −3.5 and a small ε₂.", "From 0.3 eV, the lowest energy that is looked at, to 0.75 eV, ε₁ is negative for one polarisation and positive for another, and that is the widest of several such stretches. But to count as hyperbolic it has to be larger in size than ε₂ in both, and no such range is 0.05 eV wide. Within that stretch it comes nearest at 0.46 eV, where ε is −49 + 77i across c and 25 + 41i along c."]}, "run_times": {"this_property": ["r²SCAN single point with independent-particle optics (9 atoms, 539 k-points, 109 bands, k·p interpolation between the k-points): 91 s on 4 vCPUs (AMD EPYC)."]}}